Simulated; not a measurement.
{"formula": "IrPtSi2", "space_group": "Pmc2_1", "property": "Bader charges", "method": {"name": "r²SCAN, with Bader's analysis of the density", "program": "our DFT code", "known_error": "In our tests on over 100 crystals, our DFT code's and VASP's mean charges of an element differed by 0.01 e in the median, and by about 0.3 e at most, in perchlorates, where our DFT code's match a calculation with all the electrons."}, "notes": ["A Bader charge is not an oxidation state: in a salt it's usually smaller, and in an alloy it also counts how the atoms share the space.", "Our own script averages the atoms' charges, and gives any maximum of the density on a bond between two like atoms of a non-metal or metalloid to those atoms.", "Electrons between the atoms, as in an electride, count as an atom's unless the density has a maximum there.", "The values leave out spin–orbit coupling."], "structure": {"cell": {"a": 3.545, "b": 6.048, "c": 5.46}, "sites": [["Ir", "2a", 0, 0.0491, 0], ["Pt", "2b", 0.5, 0.4491, 0.011], ["Si", "2a", 0, 0.32, 0.6787], ["Si", "2b", 0.5, 0.1606, 0.321]], "relaxed_in": "r²SCAN", "starting_structure": "a calculated one from the Open Quantum Materials Database"}, "values": {"mean_charges_e": {"Ir": -1.39, "Pt": -1.19, "Si": 1.29}, "mean_basin_volumes_Å3": {"Ir": 19.7, "Pt": 19.8, "Si": 9.6}}, "ground_state": {"method": "r²SCAN", "program": "our DFT code", "energy_above_hull_meV_per_atom": 0, "magnetic_order": "none"}, "run_times": {"this_property": ["Our DFT code, r²SCAN single point with Bader charges (8 atoms, 756 k-points): 47 s on 4 vCPUs (AMD EPYC)."]}}